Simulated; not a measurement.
{"formula": "Zr5Sn2C3", "space_group": "R-3m", "property": "surface energy and work function", "of": {"face": "(0 0 0 1)", "terminations": ["Sn, with Zr at 2.43 Å and C at 3.66 Å beneath it as cut", "Zr, with C at 1.17 Å beneath it as cut"]}, "method": {"name": "r²SCAN on a slab", "program": "dft", "known_error": "In our r²SCAN tests, work functions were 0.2 eV too low on average and up to 0.7 (37 faces of 16 crystals), and five elements' mean surface energies within 21% of measurement; compounds' are untested."}, "notes": ["The surface stress is rough: in our test on one face of a metal, it went from 0.8 to 1.9 N/m with the mesh and the thickness.", "The cut breaks 30.4 Zr–Sn (3.10 Å) bonds per nm², for the two new faces together.", "The slab's two sides differ, so its energy and stress are their means, and any pair of numbers is in the order of the terminations.", "The slab is bare and stoichiometric. A learned potential (PET-OMat) chose its cut and starting positions, from which r²SCAN relaxed it, with its middle held. A reconstruction may have been missed, and no other thickness was tried.", "The values leave out spin–orbit coupling."], "values": {"mean_surface_energy_J_per_m2": 1.95, "work_function_eV": [5.15, 4.51], "mean_tensile_surface_stress_averaged_over_directions_N_per_m": 1.8, "outer_atoms_move_out_from_slab_middle_A": [{"Sn": 0.17}, {"Zr": -0.04}]}, "structure": {"cell": {"a": 3.376, "c": 51.924}, "sites": [["Zr", "3a", 0, 0, 0], ["Zr", "6c", 0, 0, 0.1905], ["Zr", "6c", 0, 0, 0.2838], ["Sn", "6c", 0, 0, 0.0961], ["C", "3b", 0, 0, 0.5], ["C", "6c", 0, 0, 0.3603]], "relaxed_in": "r²SCAN", "starting_structure": "a calculated one, made by putting other elements into a structure from the Materials Project or the Crystallography Open Database and relaxing it with the learned potential PET-OMat", "slab": {"atoms": 10, "thickness_A": 17.3, "surface_cell": {"a": 3.38, "b": 3.38, "gamma": 120.0}}}, "ground_state": {"method": "r²SCAN", "program": "dft", "energy_above_hull_meV_per_atom": 0, "magnetic_order": "none"}, "notes_on_the_results": {"notes": ["Another cut of this face gives 1.95 J/m², as the mean of its two sides."]}, "run_times": {"this_property": ["The learned potential PET-OMat, first guess at the structure, which DFT may not use (10 atoms): 7 s on 4 vCPUs (Intel Xeon).", "The learned potential PET-OMat, screening and relaxations of candidate slabs, 3 runs (at most 112 atoms): from 51 s (1 face) to 4.8 min (14 faces) on 16 vCPUs, summing to 6.5 min.", "r²SCAN relaxation in a fixed cell, 2 runs (10 atoms, 121 k-points, cell with vacuum, 4 steps): 14 to 20 s each on 4 vCPUs (Intel Xeon 6975P-C).", "r²SCAN relaxation in a fixed cell (40 atoms, 33 k-points, cell with vacuum, 6 steps): 41 s on 16 vCPUs (AMD EPYC).", "r²SCAN single point, 6 runs: from 15 s (10 atoms, 256 k-points, cell with vacuum) to 4.0 min (40 atoms, 64 k-points, cell with vacuum) on 4 vCPUs, summing to 11 min.", "r²SCAN relaxation in a fixed cell (40 atoms, 33 k-points, cell with vacuum, 5 steps): 1.7 min on 16 vCPUs (AMD EPYC).", "r²SCAN single point (40 atoms, 64 k-points, cell with vacuum): 1.9 min on 16 vCPUs (AMD EPYC).", "Together these used 3.7 vCPU-hours.", "These runs were for 4 cuts of its faces together."]}}